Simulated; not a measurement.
{"material": "Ag₃Sb on 6H-SiC(000-1)", "family": "contacts to silicon carbide", "design": {"semiconductor": "6H-SiC", "face": "(000-1)", "contact": "Ag3Sb"}, "name": "Ag₃Sb on 6H-SiC(000-1)", "semiconductor": "6H-SiC", "semiconductor_face": "(000-1)", "contact": "Ag3Sb", "contact_structure": "relaxed from COD 1510041", "contact_space_group": "Pmmn", "spin": "none, so any magnetic order is left out", "terminating_element": null, "segregated_element": null, "method": "Periodic cells of alternating semiconductor and contact, each with two interfaces and its own orientation of the contact, which takes the strain. The learned potential PET-MAD chose each cell's endings and arrangement. Our DFT code then relaxed all but the semiconductor's middle in r²SCAN (PAW, 480 eV). A barrier joins r²SCAN's Fermi level to the bulk's HSE06 band edges through the electrostatic potential in that middle, with spin–orbit coupling in the valence edge. It is the named face's, and the interface energy is the mean of that face's and the opposite one's. The interface energy is against the bulk semiconductor and the strained contact, whose strain energy is the learned potential's, at the chemical potentials given, which are in the middle of any range that is left free, and against the pure element for any added atoms. That with no reservoir has each cell at the potentials that favour it least, of those that the two crystals allow. A relaxation has settled once its forces are under 0.12 eV/Å and the next step promises under 0.03 eV, or once they are under 0.35 eV/Å and two steps have gained under 0.03 eV.", "check_against_measurements": {"summary": "This method failed its comparison with measurements on such contacts. Against 8 published barriers of cleanly laid or reacted contacts on bare 6H-SiC, it was 0.39 eV off (root mean square), and 0.18 eV too high on average. Seven more, on oxygen-covered 3C-SiC, were 0.71 eV too low. Over all 15, the difference between two contacts was 0.51 eV off, which is worse than the 0.41 eV of predicting none, and had the right sign in only 12 of 23 pairs that differ by 0.2 eV or more. Most compounds, and interface energies, are unchecked. The calculated gaps are 0.11 to 0.14 eV under the measured ones in Hara's thesis (Kyoto University). So these values are this method's, and aren't known to be a real contact's.", "properties": {}}, "notes": ["on this polar face the barrier is rough, as the potential's slope in the semiconductor's middle is followed in a straight line to the face", "every interface is clean and at 0 K; the search lets the outer 3 to 4 Å of each crystal mix, which for a reactive metal can take up most or all of the contact, as that may be only 11 Å thick", "the search is short and can miss the lowest arrangement, and the barriers have no image lowering or band bending", "the k-mesh is shifted to leave out the zone's centre, so states at a band's very edge aren't sampled; a negative barrier means that the Fermi level lies in the band, and its size is rough", "VASP supplied the band edges' small steps from the k-mesh to the true extrema, and the spin–orbit shift", "the search could add or remove outer atoms, so the element that meets the contact needn't be the one that usually ends this face"], "caution": "Some of these results are doubtful; see the notes after them.", "electron_barrier_eV": 2.56, "hole_barrier_eV": 0.35, "hse06_band_gap_eV": 2.91, "interface_energy_J_per_m2": 1.83, "interface_energy_with_no_reservoir_J_per_m2": 1.89, "values_are": "means over the cells", "cells_without_a_result": 0, "barrier_standard_error_eV": 0.19, "barrier_standard_error_is": "from the 0.27 eV by which such a contact's cells usually scatter", "chemical_potentials_against_the_elements_eV": {"Si": -0.36, "C": -0.36, "Ag": 0.04, "Sb": 0.04}, "cells": [{"contact_face": "(100)", "contact_strains_percent": [2.6, 0.3], "area_angstrom2": 32.8, "formula": "C36Ag21Sb7Si36", "electron_barrier_eV": 2.64, "hole_barrier_eV": 0.27, "interface_energy_J_per_m2": 1.79, "rough_electron_barrier_at_the_opposite_face_eV": 1.27, "k_mesh": [6, 4, 1], "largest_force_eV_per_angstrom": 0.108, "relaxation_settled": true, "thickest_mixed_layer_angstrom": 0.0, "contact_atoms": 28, "contact_atoms_over_3.6_angstrom_from_the_semiconductors": 20, "structure_from_the_learned_potential": {"lattice_angstrom": [[4.615, 2.664, 0.0], [-3.077, 5.329, 0.0], [-1.541, -0.908, 39.732]], "species": ["Sb", "Ag", "Ag", "Ag", "Ag", "Ag", "Ag", "Sb", "Si", "Si", "Si", "Si", "C", "C", "C", "C", "Si", "Si", "Si", "Si", "C", "C", "C", "C", "Si", "Si", "Si", "Si", "C", "C", "C", "C", "Si", "Si", "Si", "Si", "C", "C", "C", "C", "Si", "Si", "Si", "Si", "C", "C", "C", "C", "Si", "Si", "Si", "Si", "C", "C", "C", "C", "Si", "Si", "Si", "Si", "C", "C", "C", "C", "Si", "Si", "Si", "Si", "C", "C", "C", "C", "Si", "Si", "Si", "Si", "C", "C", "C", "C", "Sb", "Ag", "Ag", "Ag", "Ag", "Ag", "Sb", "Ag", "Ag", "Ag", "Ag", "Sb", "Ag", "Ag", "Ag", "Sb", "Ag", "Ag", "Ag", "Sb"], "cartesian_positions_angstrom": [[1.608, 2.716, -15.337], [0.097, 5.4, -15.324], [3.069, 5.312, -15.296], [1.514, 8.013, -15.296], [0.033, 1.804, -12.929], [1.579, 4.446, -12.93], [3.093, 1.828, -12.93], [-1.515, 4.463, -12.949], [1.546, 4.439, -10.417], [3.077, 1.786, -10.417], [-0.005, 1.775, -10.411], [-1.54, 4.442, -10.332], [1.534, 6.218, -9.767], [1.539, 0.894, -9.766], [0.003, 3.554, -9.766], [3.077, 3.556, -9.758], [3.078, 3.555, -7.876], [1.537, 6.218, -7.87], [1.538, 0.892, -7.869], [0.002, 3.553, -7.869], [3.077, 5.331, -7.252], [-0.0, 5.33, -7.252], [1.539, 7.995, -7.252], [1.54, 2.666, -7.252], [-1.537, 2.666, -5.353], [0.001, 5.33, -5.352], [0.001, 0.001, -5.352], [1.54, 2.666, -5.352], [1.539, 6.217, -4.722], [1.539, 0.889, -4.722], [3.078, 3.553, -4.722], [0.001, 3.553, -4.722], [1.538, 6.217, -2.831], [1.538, 0.888, -2.831], [3.077, 3.553, -2.831], [0.0, 3.553, -2.831], [0.0, 7.105, -2.204], [0.0, 1.776, -2.204], [1.538, 4.441, -2.204], [-1.538, 4.441, -2.204], [0.0, 7.105, -0.317], [0.0, 1.776, -0.317], [1.538, 4.441, -0.317], [-1.538, 4.441, -0.317], [-1.538, 2.664, 0.307], [0.0, 5.329, 0.307], [0.0, 0.0, 0.307], [1.538, 2.664, 0.307], [-1.538, 2.664, 2.2], [0.0, 5.329, 2.2], [0.0, 0.0, 2.2], [1.538, 2.664, 2.2], [0.0, 7.105, 2.831], [0.0, 1.776, 2.831], [1.538, 4.441, 2.831], [-1.538, 4.441, 2.831], [-0.001, 7.104, 4.732], [0.0, 1.774, 4.733], [1.538, 4.438, 4.732], [-1.538, 4.439, 4.732], [1.539, 6.215, 5.344], [1.538, 0.885, 5.347], [3.077, 3.55, 5.347], [-0.001, 3.55, 5.347], [1.539, 6.214, 7.254], [1.539, 0.887, 7.262], [0.002, 3.548, 7.262], [3.072, 3.546, 7.262], [1.536, 2.66, 7.854], [0.004, 5.328, 7.853], [1.538, 7.985, 7.855], [-1.542, 2.662, 7.855], [-0.03, 5.307, 9.786], [-0.001, 0.027, 9.791], [-1.511, 2.642, 9.791], [1.539, 2.66, 9.814], [1.535, 6.21, 10.335], [3.075, 3.547, 10.34], [-0.001, 3.549, 10.339], [-1.537, 6.211, 10.339], [1.56, 6.225, 12.518], [3.09, 3.557, 12.557], [0.024, 3.57, 12.557], [-1.506, 6.224, 12.558], [1.542, 4.392, 14.89], [3.043, 1.799, 14.888], [0.041, 1.797, 14.886], [-1.407, 4.515, 14.914], [1.615, 0.937, 17.296], [0.084, 3.588, 17.297], [3.084, 3.551, 17.304], [1.537, 6.207, 17.222], [3.087, 1.771, 19.656], [-1.467, 4.479, 19.657], [1.542, 4.443, 19.657], [0.075, 1.813, 19.657], [1.626, 0.927, 22.026], [0.081, 3.6, 22.026], [3.082, 3.547, 22.029], [1.536, 6.204, 22.058]]}, "structure_relaxed_in_r2scan": {"lattice_angstrom": [[4.615, 2.664, 0.0], [-3.077, 5.329, 0.0], [-1.577, -0.927, 39.751]], "species": ["Sb", "Ag", "Ag", "Ag", "Ag", "Ag", "Ag", "Sb", "Si", "Si", "Si", "Si", "C", "C", "C", "C", "Si", "Si", "Si", "Si", "C", "C", "C", "C", "Si", "Si", "Si", "Si", "C", "C", "C", "C", "Si", "Si", "Si", "Si", "C", "C", "C", "C", "Si", "Si", "Si", "Si", "C", "C", "C", "C", "Si", "Si", "Si", "Si", "C", "C", "C", "C", "Si", "Si", "Si", "Si", "C", "C", "C", "C", "Si", "Si", "Si", "Si", "C", "C", "C", "C", "Si", "Si", "Si", "Si", "C", "C", "C", "C", "Sb", "Ag", "Ag", "Ag", "Ag", "Ag", "Sb", "Ag", "Ag", "Ag", "Ag", "Sb", "Ag", "Ag", "Ag", "Sb", "Ag", "Ag", "Ag", "Sb"], "cartesian_positions_angstrom": [[1.613, 2.716, -15.316], [0.134, 5.415, -15.34], [3.091, 5.358, -15.302], [1.562, 8.006, -15.302], [0.063, 1.819, -12.902], [1.621, 4.426, -12.915], [3.098, 1.866, -12.914], [-1.458, 4.494, -12.969], [1.544, 4.422, -10.424], [3.061, 1.793, -10.424], [-0.018, 1.768, -10.4], [-1.548, 4.438, -10.324], [1.522, 6.209, -9.794], [1.53, 0.886, -9.774], [-0.008, 3.549, -9.774], [3.071, 3.551, -9.749], [3.075, 3.553, -7.867], [1.529, 6.213, -7.877], [1.532, 0.887, -7.869], [-0.005, 3.55, -7.869], [3.071, 5.331, -7.252], [-0.003, 5.328, -7.255], [1.536, 7.989, -7.252], [1.534, 2.664, -7.254], [-1.541, 2.666, -5.351], [-0.001, 5.329, -5.351], [-0.001, -0.002, -5.351], [1.536, 2.664, -5.351], [1.536, 6.216, -4.726], [1.537, 0.887, -4.728], [3.075, 3.552, -4.728], [-0.002, 3.552, -4.728], [1.538, 6.217, -2.831], [1.538, 0.888, -2.831], [3.077, 3.553, -2.831], [0.0, 3.553, -2.831], [0.0, 7.105, -2.204], [0.0, 1.776, -2.204], [1.538, 4.441, -2.204], [-1.538, 4.441, -2.204], [0.0, 7.105, -0.317], [0.0, 1.776, -0.317], [1.538, 4.441, -0.317], [-1.538, 4.441, -0.317], [-1.538, 2.664, 0.307], [0.0, 5.329, 0.307], [0.0, 0.0, 0.307], [1.538, 2.664, 0.307], [-1.538, 2.664, 2.2], [0.0, 5.329, 2.2], [0.0, 0.0, 2.2], [1.538, 2.664, 2.2], [0.0, 7.105, 2.831], [0.0, 1.776, 2.831], [1.538, 4.441, 2.831], [-1.538, 4.441, 2.831], [-0.002, 7.104, 4.724], [-0.001, 1.775, 4.724], [1.538, 4.439, 4.724], [-1.54, 4.439, 4.724], [1.536, 6.215, 5.347], [1.538, 0.887, 5.349], [3.078, 3.552, 5.347], [-0.0, 3.552, 5.348], [1.538, 6.214, 7.24], [1.538, 0.888, 7.245], [0.002, 3.55, 7.245], [3.073, 3.549, 7.242], [1.54, 2.664, 7.86], [0.0, 5.328, 7.861], [1.538, 7.988, 7.858], [-1.54, 2.665, 7.858], [-0.024, 5.313, 9.775], [-0.002, 0.021, 9.77], [-1.52, 2.648, 9.77], [1.534, 2.659, 9.788], [1.534, 6.212, 10.334], [3.071, 3.547, 10.326], [-0.003, 3.548, 10.338], [-1.542, 6.213, 10.338], [1.546, 6.218, 12.502], [3.136, 3.584, 12.534], [0.044, 3.553, 12.543], [-1.513, 6.25, 12.543], [1.534, 4.42, 14.896], [3.061, 1.777, 14.896], [0.015, 1.781, 14.857], [-1.402, 4.516, 14.916], [1.614, 0.961, 17.292], [0.106, 3.574, 17.293], [3.081, 3.549, 17.295], [1.598, 6.246, 17.223], [3.084, 1.754, 19.662], [-1.446, 4.488, 19.663], [1.528, 4.45, 19.662], [0.032, 1.788, 19.654], [1.62, 0.959, 22.046], [0.107, 3.578, 22.046], [3.08, 3.547, 22.058], [1.591, 6.241, 22.027]]}}, {"contact_face": "(010)", "contact_strains_percent": [0.3, -5.5], "area_angstrom2": 49.2, "formula": "C48Ag35Sb13Si50", "electron_barrier_eV": 2.48, "hole_barrier_eV": 0.43, "interface_energy_J_per_m2": 1.87, "rough_electron_barrier_at_the_opposite_face_eV": 1.15, "k_mesh": [6, 4, 1], "largest_force_eV_per_angstrom": 0.052, "relaxation_settled": true, "thickest_mixed_layer_angstrom": 0.0, "contact_atoms": 48, "contact_atoms_over_3.6_angstrom_from_the_semiconductors": 36, "structure_from_the_learned_potential": {"lattice_angstrom": [[4.615, 2.664, 0.0], [-4.615, 7.993, 0.0], [-1.506, 3.551, 40.862]], "species": ["Ag", "Ag", "Sb", "Sb", "Ag", "Ag", "Ag", "Sb", "Sb", "Sb", "Ag", "Ag", "Ag", "Si", "Si", "Si", "Si", "Si", "Si", "C", "C", "C", "C", "C", "C", "Si", "Si", "Si", "Si", "Si", "Si", "C", "C", "C", "C", "C", "C", "Si", "Si", "Si", "Si", "Si", "Si", "C", "C", "C", "C", "C", "C", "Si", "Si", "Si", "Si", "Si", "Si", "C", "C", "C", "C", "C", "C", "Si", "Si", "Si", "Si", "Si", "Si", "C", "C", "C", "C", "C", "C", "Si", "Si", "Si", "Si", "Si", "Si", "C", "C", "C", "C", "C", "C", "Si", "Si", "Si", "Si", "Si", "Si", "C", "C", "C", "C", "C", "C", "Si", "Si", "Si", "Si", "Si", "Si", "C", "C", "C", "C", "C", "C", "Si", "Si", "Sb", "Ag", "Ag", "Ag", "Sb", "Ag", "Ag", "Ag", "Ag", "Ag", "Ag", "Sb", "Sb", "Ag", "Ag", "Ag", "Ag", "Ag", "Ag", "Sb", "Sb", "Ag", "Ag", "Ag", "Ag", "Ag", "Ag", "Sb", "Sb", "Ag", "Ag", "Ag", "Ag", "Ag", "Ag"], "cartesian_positions_angstrom": [[2.692, 3.344, -16.943], [0.464, 7.386, -16.668], [-2.298, 8.524, -16.558], [0.068, 4.427, -16.568], [0.025, 10.108, -15.295], [-1.924, 6.006, -15.253], [2.606, 5.641, -15.295], [0.011, 7.114, -13.029], [1.416, 4.35, -12.992], [2.94, 1.72, -12.99], [-3.119, 7.095, -12.914], [-0.138, 1.719, -12.976], [-1.578, 4.436, -12.913], [-3.073, 7.109, -10.41], [-1.534, 4.444, -10.409], [0.003, 1.779, -10.423], [-0.008, 7.104, -10.371], [1.541, 4.444, -10.365], [3.079, 1.781, -10.364], [1.539, 6.221, -9.767], [-1.541, 6.219, -9.758], [1.537, 0.893, -9.766], [0.003, 8.883, -9.767], [0.001, 3.553, -9.765], [3.083, 3.558, -9.766], [-1.538, 6.219, -7.869], [1.538, 6.219, -7.868], [0.001, 3.553, -7.872], [1.538, 0.891, -7.873], [0.0, 8.882, -7.868], [3.079, 3.556, -7.867], [-1.539, 7.996, -7.252], [0.001, 5.33, -7.252], [1.54, 2.667, -7.252], [4.616, 2.665, -7.254], [-3.077, 5.33, -7.253], [3.077, 5.331, -7.254], [-3.075, 5.33, -5.351], [-1.538, 7.994, -5.351], [-1.537, 2.666, -5.351], [0.001, 5.329, -5.351], [0.001, 0.001, -5.351], [1.539, 2.665, -5.351], [0.001, 8.882, -4.724], [1.538, 0.888, -4.723], [1.539, 6.218, -4.723], [-1.538, 6.218, -4.723], [3.078, 3.553, -4.724], [0.001, 3.553, -4.723], [0.0, 8.882, -2.831], [1.538, 0.888, -2.831], [1.538, 6.217, -2.831], [-1.538, 6.217, -2.831], [3.077, 3.553, -2.831], [0.0, 3.553, -2.831], [-1.538, 9.77, -2.204], [0.0, 1.776, -2.204], [0.0, 7.105, -2.204], [-3.077, 7.105, -2.204], [1.538, 4.441, -2.204], [-1.538, 4.441, -2.204], [-1.538, 9.77, -0.317], [0.0, 1.776, -0.317], [0.0, 7.105, -0.317], [-3.077, 7.105, -0.317], [1.538, 4.441, -0.317], [-1.538, 4.441, -0.317], [-3.077, 5.329, 0.307], [-1.538, 7.993, 0.307], [-1.538, 2.664, 0.307], [0.0, 5.329, 0.307], [0.0, 0.0, 0.307], [1.538, 2.664, 0.307], [-3.077, 5.329, 2.2], [-1.538, 7.993, 2.2], [-1.538, 2.664, 2.2], [0.0, 5.329, 2.2], [0.0, 0.0, 2.2], [1.538, 2.664, 2.2], [-1.538, 9.77, 2.831], [0.0, 1.776, 2.831], [0.0, 7.105, 2.831], [-3.077, 7.105, 2.831], [1.538, 4.441, 2.831], [-1.538, 4.441, 2.831], [-1.544, 9.78, 4.726], [-0.009, 1.783, 4.74], [0.009, 7.092, 4.726], [-3.07, 7.107, 4.715], [1.535, 4.436, 4.75], [-1.536, 4.426, 4.74], [0.004, 8.881, 5.318], [1.537, 0.882, 5.331], [1.536, 6.219, 5.369], [-1.542, 6.215, 5.331], [3.08, 3.546, 5.369], [-0.0, 3.55, 5.361], [0.01, 8.884, 7.191], [1.542, 0.923, 7.23], [-1.504, 6.198, 7.229], [3.046, 3.564, 7.321], [1.536, 6.179, 7.322], [-0.007, 3.545, 7.33], [-1.524, 7.998, 7.777], [1.533, 2.645, 7.851], [-0.018, 5.329, 7.851], [-1.54, 2.66, 7.861], [-4.601, 7.977, 7.849], [-3.082, 5.345, 7.851], [-3.124, 5.693, 9.685], [-4.32, 7.767, 9.684], [-1.477, 8.021, 9.965], [-1.59, 2.629, 10.055], [-0.367, 5.348, 10.082], [1.381, 2.332, 10.084], [1.253, 4.272, 12.059], [4.002, 3.233, 11.8], [1.733, 7.174, 11.8], [1.71, 1.686, 13.153], [-0.758, 5.958, 13.162], [-1.025, 2.956, 13.37], [-3.389, 6.921, 13.254], [-3.091, 4.509, 14.742], [-0.714, 0.389, 14.742], [-1.225, 8.17, 14.84], [1.107, 4.183, 14.956], [-0.858, 5.736, 16.396], [1.464, 1.711, 16.394], [-3.475, 6.872, 16.416], [-1.185, 2.859, 16.369], [-1.246, 8.161, 17.962], [1.07, 4.158, 17.913], [-3.083, 4.436, 17.925], [-0.762, 0.436, 17.955], [-3.457, 6.881, 19.481], [-1.138, 2.886, 19.445], [-0.856, 5.714, 19.559], [1.467, 1.731, 19.593], [-3.173, 4.361, 20.941], [-0.855, 0.403, 20.98], [-1.331, 8.096, 21.249], [0.961, 4.11, 21.265], [-1.127, 5.566, 22.671], [1.318, 1.64, 22.691], [-3.682, 6.811, 22.576], [-1.311, 2.728, 22.586]]}, "structure_relaxed_in_r2scan": {"lattice_angstrom": [[4.615, 2.664, 0.0], [-4.615, 7.993, 0.0], [-1.353, 3.648, 40.879]], "species": ["Ag", "Ag", "Sb", "Sb", "Ag", "Ag", "Ag", "Sb", "Sb", "Sb", "Ag", "Ag", "Ag", "Si", "Si", "Si", "Si", "Si", "Si", "C", "C", "C", "C", "C", "C", "Si", "Si", "Si", "Si", "Si", "Si", "C", "C", "C", "C", "C", "C", "Si", "Si", "Si", "Si", "Si", "Si", "C", "C", "C", "C", "C", "C", "Si", "Si", "Si", "Si", "Si", "Si", "C", "C", "C", "C", "C", "C", "Si", "Si", "Si", "Si", "Si", "Si", "C", "C", "C", "C", "C", "C", "Si", "Si", "Si", "Si", "Si", "Si", "C", "C", "C", "C", "C", "C", "Si", "Si", "Si", "Si", "Si", "Si", "C", "C", "C", "C", "C", "C", "Si", "Si", "Si", "Si", "Si", "Si", "C", "C", "C", "C", "C", "C", "Si", "Si", "Sb", "Ag", "Ag", "Ag", "Sb", "Ag", "Ag", "Ag", "Ag", "Ag", "Ag", "Sb", "Sb", "Ag", "Ag", "Ag", "Ag", "Ag", "Ag", "Sb", "Sb", "Ag", "Ag", "Ag", "Ag", "Ag", "Ag", "Sb", "Sb", "Ag", "Ag", "Ag", "Ag", "Ag", "Ag"], "cartesian_positions_angstrom": [[2.67, 3.323, -16.892], [0.358, 7.32, -16.683], [-2.394, 8.502, -16.524], [-0.0, 4.336, -16.553], [-0.011, 9.971, -15.294], [-1.966, 5.973, -15.3], [2.472, 5.671, -15.298], [0.118, 7.176, -13.006], [1.431, 4.343, -12.97], [2.947, 1.745, -12.965], [-3.067, 7.125, -12.922], [-0.106, 1.721, -12.951], [-1.527, 4.446, -12.922], [-3.058, 7.118, -10.418], [-1.521, 4.456, -10.418], [0.011, 1.785, -10.418], [0.01, 7.114, -10.371], [1.547, 4.449, -10.361], [3.086, 1.784, -10.359], [1.551, 6.227, -9.77], [-1.528, 6.226, -9.766], [1.546, 0.896, -9.77], [0.013, 8.891, -9.768], [0.008, 3.559, -9.77], [3.086, 3.561, -9.764], [-1.533, 6.222, -7.872], [1.545, 6.223, -7.87], [0.004, 3.556, -7.872], [1.541, 0.893, -7.872], [0.006, 8.887, -7.869], [3.083, 3.558, -7.866], [-1.534, 7.998, -7.252], [0.005, 5.333, -7.252], [1.543, 2.669, -7.25], [4.62, 2.669, -7.251], [-3.071, 5.334, -7.253], [3.082, 5.334, -7.251], [-3.074, 5.331, -5.352], [-1.537, 7.996, -5.352], [-1.537, 2.667, -5.351], [0.002, 5.331, -5.352], [0.002, 0.002, -5.351], [1.539, 2.666, -5.352], [0.002, 8.883, -4.726], [1.539, 0.889, -4.725], [1.54, 6.219, -4.726], [-1.537, 6.218, -4.726], [3.078, 3.554, -4.726], [0.001, 3.554, -4.725], [0.0, 8.882, -2.831], [1.538, 0.888, -2.831], [1.538, 6.217, -2.831], [-1.538, 6.217, -2.831], [3.077, 3.553, -2.831], [0.0, 3.553, -2.831], [-1.538, 9.77, -2.204], [0.0, 1.776, -2.204], [0.0, 7.105, -2.204], [-3.077, 7.105, -2.204], [1.538, 4.441, -2.204], [-1.538, 4.441, -2.204], [-1.538, 9.77, -0.317], [0.0, 1.776, -0.317], [0.0, 7.105, -0.317], [-3.077, 7.105, -0.317], [1.538, 4.441, -0.317], [-1.538, 4.441, -0.317], [-3.077, 5.329, 0.307], [-1.538, 7.993, 0.307], [-1.538, 2.664, 0.307], [0.0, 5.329, 0.307], [0.0, 0.0, 0.307], [1.538, 2.664, 0.307], [-3.077, 5.329, 2.2], [-1.538, 7.993, 2.2], [-1.538, 2.664, 2.2], [0.0, 5.329, 2.2], [0.0, 0.0, 2.2], [1.538, 2.664, 2.2], [-1.538, 9.77, 2.831], [0.0, 1.776, 2.831], [0.0, 7.105, 2.831], [-3.077, 7.105, 2.831], [1.538, 4.441, 2.831], [-1.538, 4.441, 2.831], [-1.541, 9.779, 4.718], [-0.006, 1.785, 4.732], [0.008, 7.097, 4.718], [-3.07, 7.108, 4.708], [1.539, 4.44, 4.744], [-1.534, 4.43, 4.732], [0.006, 8.884, 5.317], [1.538, 0.884, 5.325], [1.537, 6.224, 5.363], [-1.541, 6.217, 5.325], [3.083, 3.547, 5.364], [0.004, 3.554, 5.362], [0.012, 8.887, 7.18], [1.546, 0.922, 7.207], [-1.504, 6.204, 7.207], [3.054, 3.568, 7.295], [1.541, 6.188, 7.295], [-0.001, 3.551, 7.31], [-1.523, 8.001, 7.77], [1.538, 2.649, 7.835], [-0.012, 5.334, 7.835], [-1.535, 2.665, 7.84], [-4.595, 7.981, 7.843], [-3.076, 5.35, 7.843], [-3.042, 5.639, 9.675], [-4.327, 7.866, 9.676], [-1.497, 8.015, 9.932], [-1.635, 2.605, 10.029], [-0.383, 5.362, 10.058], [1.378, 2.314, 10.058], [1.191, 4.236, 12.025], [3.9, 3.155, 11.813], [1.609, 7.124, 11.81], [1.585, 1.661, 13.152], [-0.843, 5.865, 13.151], [-1.07, 2.93, 13.408], [-3.462, 6.88, 13.303], [-3.135, 4.458, 14.772], [-0.782, 0.377, 14.78], [-1.23, 8.166, 14.75], [1.082, 4.172, 14.963], [-0.89, 5.735, 16.409], [1.455, 1.686, 16.416], [-3.468, 6.877, 16.387], [-1.172, 2.868, 16.413], [-1.27, 8.139, 17.982], [1.064, 4.164, 17.914], [-3.109, 4.449, 17.961], [-0.772, 0.404, 17.976], [-3.456, 6.886, 19.536], [-1.13, 2.885, 19.492], [-0.873, 5.701, 19.558], [1.453, 1.724, 19.572], [-3.155, 4.369, 21.014], [-0.848, 0.41, 21.038], [-1.269, 8.135, 21.209], [1.021, 4.141, 21.215], [-1.038, 5.609, 22.668], [1.398, 1.687, 22.679], [-3.573, 6.87, 22.574], [-1.203, 2.792, 22.582]]}}], "notes_on_the_results": {"notes": ["at hole barriers under 0.48 eV the Fermi level is inside r²SCAN's own valence band, whose holes may hold the barrier up", "the search could add or remove atoms at the chemical potentials given, as if from a reservoir, and the interface energy includes what that gained; had the two crystals been their only source, with pure elements left over, the same cells would give 1.89 J/m², or less if those elements reacted in turn"]}, "run_times": ["structure search with the learned potential PET-MAD, 2 runs (100 to 146 atoms): 429 to 593 s each on 16 vCPUs (AMD EPYC).", "r²SCAN relaxation in our DFT code, 2 runs (100 to 146 atoms): 116 to 278 s each on 16 vCPUs (Intel Xeon).", "r²SCAN single point in our DFT code (100 atoms): 283 s on 16 vCPUs (Intel Xeon).", "r²SCAN single point in our DFT code (146 atoms): 537 s on 16 vCPUs (Intel Xeon)."]}